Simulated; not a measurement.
{"subject": "Segregation of Ti in place of Co to the coincidence interface of Si-terminated CoSi2(111) with Ru(0001)", "series": ["Guests in place of Co at the coincidence interface of Si-terminated CoSi2(111) with Ru(0001), in which the guest changes", "Ti in place of Co at the interfaces of CoSi2 (fluorite), in which the other material or the faces that meet changes"], "method": "Plane-wave PAW r²SCAN, at a cutoff of 510 eV, with no spin–orbit coupling, zero-point energy or entropy. The periodic cell has 157 sites and one guest for every 0.86 nm² of the interface, 9.9 Å from its images. Its size is fixed, and its second interface, whose atoms are held, is 15.3 Å away across the CoSi2. The learned potential PET-MAD proposed forms at the interface from 30 starts. r²SCAN relaxed 3 of those forms, mostly the likeliest to be lowest. The perfect crystal, in a cell of 96 sites, was searched likewise. Throughout, the perfect crystal included, the guest replaces one Co atom. It may prefer another sort of site, which isn't compared here. A guest beside a vacancy wasn't tried, and a large one may lie lower there. Nor was it tried on the sites of the Ru or inside that, where it may lie lower. Relaxations ran to 0.015 eV/Å, looser than the program's default, on 4 k-points with a Gaussian smearing of 0.25 eV. Each energy is a single point on 27 k-points, at a smearing of 0.15 eV, with a search for lower electronic states, extrapolated to no smearing. In those the program solves a few k-points and interpolates to the rest, which isn't its default, and the search's trials take a coarser mesh. The other cells' meshes are about as dense. The other methods are such single points on r²SCAN's lowest structures, scaled to their own volume of CoSi2: PBEsol (390 eV, lengths × 0.9993) and RPBE (390 eV, lengths × 1.0144). Neighbours are an element's atoms up to 1.25 times as far as its nearest. A segregation energy is a form's energy less that of the guest's lowest form in the perfect crystal, so a negative one means that the interface binds it. The perfect crystal's lowest form was also relaxed in r²SCAN in a cell of 324 sites. That changes its lowest energy by -0.12 eV in r²SCAN, and the segregation energies count from there. PBEsol and RPBE take r²SCAN's change. Whether the guest would dissolve or precipitate isn't tested.", "known_errors": "In our tests on 6 cases at interfaces, twice the area moved the lowest segregation energy by 0.04 eV on average (8% of the mean size, and at most 0.11 eV), and the change in the work of separation by 0.07 eV on average (8% of the mean size, and at most 0.18 eV). Harder searches on other potentials found a form over 0.05 eV lower, in the bulk or at the interface, in none of 20 random cases, and on the faces in 4 of 20. None of those tests had a compound wire or SiO2. ", "lab_check": "Too few measurements could be compared to pass or fail our segregation energies at interfaces. Against the only one, a loosely measured enthalpy at Al's interface with Al₂O₃, r²SCAN bound the guest too weakly, by 57% of the measured size.", "clean_interface": {"method": "r²SCAN", "surface_cells_of_wire_and_partner": [7, 13], "angle_between_their_shortest_lattice_vectors_deg": 5.2, "wire_strain_percent": 0, "partner_principal_strains_percent": [2.0, 2.0], "wire_thickness_A": 15.3, "partner_thickness_A": 8.5, "wire_atoms_in_a_full_layer": 21, "wire_atoms_added_at_the_interface": 0, "wires_outer_layers": [{"atoms": 21, "spacing_from_the_partners_first_layer_A": 2.6}], "pairs_across_the_interface": {"Co-Ru": {"shortest_A": 2.7, "within_3.26_A": {"pairs_per_nm2": 17.5, "mean_A": 2.77}}, "Si-Ru": {"shortest_A": 2.28, "within_3.08_A": {"pairs_per_nm2": 29.2, "mean_A": 2.61}}}, "a_layer_of_the_wire": "It has 3 planes, over which its values are means. The outermost plane is 1.89 Å from the partner's first layer.", "work_of_separation_J_m2": 3.85, "work_of_parting_one_layer_within_the_wire_J_m2": 3.13, "found_by": "learned potentials' searches over translations and the number of the wire's formula units, with the lowest forms relaxed in r²SCAN. The orientation and termination were chosen, and the interface was kept sharp."}, "in_the_perfect_crystal": [{"form": "off its site, with one Co site left empty 2.7 Å away", "r²SCAN": {"site_without_the_guest": {"neighbours": "8 Si at a mean 2.30 Å", "Voronoi_volume_A3": 10.6}, "guest_off_that_site_A": 2.69, "guest_to_neighbours_A": {"Si": [2.46, 2.46, 2.46, 2.46, 2.47, 2.47, 2.47, 2.47], "Co": [2.58, 2.6, 2.61, 2.61, 2.61]}, "guest_Voronoi_volume_A3": 11.0, "largest_move_of_the_host_A": 0.18, "guest_Bader_charge_e": 1.24}}], "at_the_interface": [{"form": "in place of Co, 1.3 Å from the plane (the roomiest site)", "such_places_per_nm2": 1.17, "r²SCAN": {"site_without_the_guest": {"neighbours": "7 Si at a mean 2.44 Å and 3 Ru at a mean 2.82 Å", "Voronoi_volume_A3": 12.8}, "guest_off_that_site_A": 0.31, "guest_to_neighbours_A": {"Si": [2.57, 2.65, 2.66, 2.68, 2.69, 2.73, 2.85], "Ru": [2.61, 2.7, 2.77]}, "guest_Voronoi_volume_A3": 15.5, "largest_move_of_the_host_A": 0.53, "guest_Bader_charge_e": 1.37, "segregation_energy_eV": -1.08}}, {"form": "in place of Co, 1.1 Å from the plane (the tightest site)", "such_places_per_nm2": 3.5, "r²SCAN": {"site_without_the_guest": {"neighbours": "7 Si at a mean 2.26 Å and 1 Ru at a mean 2.73 Å", "Voronoi_volume_A3": 10.6}, "guest_off_that_site_A": 1.17, "guest_to_neighbours_A": {"Si": [2.53, 2.57, 2.64, 2.66, 2.69, 2.89, 2.92], "Ru": [2.56, 2.65, 2.96], "Co": [3.27, 3.33, 3.69, 3.89]}, "guest_Voronoi_volume_A3": 15.4, "largest_move_of_the_host_A": 1.56, "guest_Bader_charge_e": 1.36, "segregation_energy_eV": -0.52}}, {"form": "in place of Co, 1.4 Å from the plane", "such_places_per_nm2": 3.5, "r²SCAN": {"site_without_the_guest": {"neighbours": "7 Si at a mean 2.35 Å and 3 Ru at a mean 2.77 Å", "Voronoi_volume_A3": 11.2}, "guest_off_that_site_A": 0.45, "guest_to_neighbours_A": {"Si": [2.54, 2.6, 2.6, 2.61, 2.62, 2.82, 2.86], "Ru": [2.61, 2.62, 3.12, 3.13], "Co": [3.34, 3.46, 3.51, 3.92]}, "guest_Voronoi_volume_A3": 15.0, "largest_move_of_the_host_A": 0.85, "guest_Bader_charge_e": 1.34, "segregation_energy_eV": -0.38}}], "lowest_form": {"segregation_energy_eV": {"r²SCAN": -1.08, "PBEsol": -0.99, "RPBE": -1.05}, "agreement": "The methods agree on the sign. In r²SCAN, PBEsol and RPBE the interface binds the guest. They span 0.09 eV, or 8% of the largest."}, "cohesion": {"method": "The cell is parted between its two materials by 13 Å of vacuum, with a dipole correction, and relaxed. The change in the work of separation is the guest's energy on the faces less that in its lowest form at the interface (Rice and Wang's measure), so a positive one strengthens it and a negative one embrittles it. This is ideal brittle parting, with no plasticity, and it matters only as far as the guest gathers there. r²SCAN relaxed 6 of the potential's forms on the faces. The two materials stay joined at the cell's second interface.", "lab_check": "This sort missed its lab check, of the sign of a guest's effect on adhesion. With the guest in the lowest form that counted on either face, r²SCAN (in some cases r²SCAN+rVV10) had the right sign in 12 of 13 cases where it lowers a measured adhesion, and in 6 of 11 where it raises one (3 of 11 before we found values on oxides' faces unsound, and stopped counting them). With the guest kept on the wire's face those were 9 of 13 and 9 of 11. Most of the measurements are loose, and a bare face can be far more reactive than a real one.", "with_the_guest_on_the_face_of_the_wire": {"form": "in place of Co, in the outermost plane of the face of CoSi2", "r²SCAN": {"site_without_the_guest": {"neighbours": "7 Si at a mean 2.29 Å"}, "guest_off_that_site_A": 0.8, "guest_to_neighbours_A": {"Si": [2.52, 2.55, 2.57, 2.57, 2.58, 2.85, 2.85], "Co": [3.29, 3.31, 3.71, 3.9]}, "largest_move_of_the_host_A": 0.98, "guest_Bader_charge_e": 1.25, "change_in_work_function_eV": -0.46, "segregation_energy_eV": -0.38}, "change_in_work_of_separation_eV_per_guest": {"r²SCAN": 0.7, "PBEsol": 0.85, "RPBE": 0.83}, "at_this_coverage": {"r²SCAN": {"J_m2": 0.13, "percent_of_the_clean_work": 3.4}}, "agreement": "The methods agree on the sign. In r²SCAN, PBEsol and RPBE it raises the work of separation of the interface. They span 0.15 eV, or 18% of the largest."}, "with_the_guest_on_the_face_of_the_other_material": {"form": "1.7 Å beyond the outermost plane of the face of Ru, with one Co site left empty on the other face", "r²SCAN": {"site_without_the_guest": {"neighbours": "7 Si at a mean 2.29 Å"}, "guest_to_neighbours_A": {"Ru": [2.36, 2.36, 2.38]}, "largest_move_of_the_host_A": 0.13, "guest_Bader_charge_e": 1.1, "change_in_work_function_eV": -0.83, "segregation_energy_eV": -0.36}, "change_in_work_of_separation_eV_per_guest": {"r²SCAN": 0.72, "PBEsol": 0.76, "RPBE": 0.88}, "at_this_coverage": {"r²SCAN": {"J_m2": 0.13, "percent_of_the_clean_work": 3.5}}, "agreement": "The methods agree on the sign. In r²SCAN, PBEsol and RPBE it raises the work of this parting, which isn't the easiest. They span 0.16 eV, or 18% of the largest."}, "notes_on_the_results": {"doubts": ["The clean CoSi2 parts more easily within itself, so this isn't where the joint would break, and its own atoms may also gain by staying on the other face."]}}, "structure": {"about": "The lowest form at the interface, relaxed in r²SCAN, in Å, from the guest outwards. The interface is normal to z.", "cell": [[9.396, 3.255, 0.0], [-7.517, 6.51, 0.0], [5.638, -1.085, 23.791]], "atoms": "Ti 0.00 0.00 0.00; Si -1.86 0.87 -1.55; Ru -0.04 1.33 2.25; Si 2.05 0.83 -1.46; Si 0.03 2.63 0.40; Si -2.08 -1.67 0.23; Si 2.30 -1.39 0.14; Ru -1.10 -1.09 2.20; Si 0.08 -2.36 -1.38; Ru 1.50 -0.79 2.19; Si 0.08 -0.20 -2.84; Co -1.76 3.00 -0.77; Ru -2.78 1.07 2.06; Co 2.09 2.93 -0.40; Co -3.64 -0.16 -0.42; Ru 2.65 1.70 2.08; Ru 0.48 -3.34 2.07; Co 1.89 -3.54 -0.40; Co 3.95 -0.30 -0.83; Co -1.85 -3.55 -0.83; Si -3.60 2.10 0.11; Co -1.80 0.83 -3.77; Co 1.95 0.87 -3.71; Si 4.00 1.71 0.13; Co 0.12 -2.36 -3.66; Si 0.14 4.10 -1.55; Ru -1.63 3.60 1.95; Ru -1.40 0.47 4.21; Ru 1.46 0.77 4.21; Ru 1.20 3.89 2.07; Si -0.10 -4.58 0.09; Ru -3.89 -1.31 2.03; Ru 0.29 -1.83 4.19; Si 2.00 3.00 -2.85; Si -3.67 -2.36 -1.55; Si -1.78 3.02 -3.04; Ru 4.23 -0.57 1.88; Si -3.67 -0.22 -2.89; Si 3.85 -2.47 -1.50; Ru 3.09 -3.10 2.03; Si 1.94 -3.48 -2.83; Si 0.08 1.92 -4.52; Si 3.86 -0.23 -3.06; Si -1.78 -3.48 -3.05; Si -1.76 -1.31 -4.52; Si 1.97 -1.30 -4.50; Ru -0.20 3.05 4.15; Ru -2.52 -2.09 4.13; Ru 3.08 -1.53 4.11; Co 0.14 4.08 -3.76; Ru -2.93 2.72 4.09; Ru -5.51 0.88 1.42; Co -3.66 -2.35 -3.77; Si -5.54 0.84 -1.34; Ru -4.12 0.24 4.12; Co 3.82 -2.43 -3.74; Ru 2.62 3.26 4.15; Si 5.75 -1.34 0.10; Ru 4.17 0.98 4.09; Ru 1.87 -4.08 4.12; Si -3.69 1.92 -4.48; Ru -0.06 1.45 6.14; Ru -1.22 -1.17 6.13; Si -1.78 0.86 -6.05; Si 1.98 0.87 -6.02; Ru 1.62 -0.87 6.13; Si 0.11 -2.39 -5.99; Co -5.55 0.87 -3.61; Ru -2.84 1.14 6.22; Ru 2.75 1.70 6.22; Co 0.11 1.94 -6.81; Ru 0.44 -3.42 6.22; Ru 5.75 -1.27 4.05; Co -1.76 -1.30 -6.81; Co 1.97 -1.30 -6.79; Si -5.56 -1.28 -4.48; Si 0.11 4.11 -6.04; Ru 7.11 -0.33 1.91; Si 5.74 -1.32 -4.49; Ru 1.13 3.91 6.25; Si -3.65 -2.38 -6.05; Si 3.84 -2.39 -6.03; Si 0.11 -0.22 -7.58; Ru 4.36 -0.61 6.20; Ru 3.16 -3.12 6.24; Co -3.68 1.95 -6.76; Si -5.54 0.87 -5.96; Ru -1.25 0.40 8.13; Ru 1.32 0.68 8.13; Si -1.79 3.03 -7.50; Ru 0.28 -1.69 8.13; Si -3.65 -0.21 -7.56; Ru -5.52 0.89 6.29; Si 3.86 -0.21 -7.50; Si -1.77 -3.48 -7.50; Ru 5.46 1.89 6.24; Ru -0.26 2.94 8.24; Co -5.53 -1.28 -6.76; Ru -2.42 -2.10 8.24; Si -7.39 1.97 -4.46; Ru 3.02 -1.45 8.24; Co 5.74 -1.31 -6.77; Ru 5.86 -2.81 6.22; Ru 4.11 0.93 8.28; Si 0.15 1.94 -9.09; Ru -4.01 0.19 8.40; Ru 2.51 3.18 8.40; Si -1.78 -1.25 -9.09; Si 1.96 -1.32 -9.07; Ru 7.01 -0.41 6.22; Ru 1.84 -3.97 8.40; Ru 8.50 -1.02 4.10; Si -5.54 3.04 -7.55; Co 0.11 -0.21 -9.90; Si -3.68 1.96 -9.05; Co -7.40 1.95 -6.75; Ru 4.65 -3.81 8.28; Co -1.77 3.00 -9.78; Si -1.98 0.96 10.22; Si 2.16 1.03 10.22; Co 3.82 -0.19 -9.77; Co -1.73 -3.44 -9.77; Co 0.11 -0.20 10.52; Co -3.66 -0.16 -9.88; Si 0.16 -2.59 10.22; Si -7.41 -0.21 -7.55; Ru 5.75 -1.28 8.86; Si -5.51 -1.27 -9.05; Si 5.74 -1.29 -9.04; Si -1.77 0.86 -10.68; Si 1.97 0.89 -10.68; Si 0.13 -2.36 -10.68; Si 3.76 -2.55 10.19; Si -3.65 -2.38 -10.48; Co 3.90 -0.30 10.68; Si -5.52 0.89 10.20; Co -3.67 -0.15 11.09; Co 2.06 3.05 11.09; Si 5.65 1.08 10.19; Co -5.56 3.02 -9.88; Co 1.96 -3.51 11.09; Si 0.11 1.94 11.64; Si -1.74 -1.27 11.64; Si -7.39 1.93 -9.04; Si -3.65 4.13 -10.48; Si 1.97 -1.27 11.64; Ru 8.49 -0.97 8.28; Si -5.53 0.88 -10.73; Co -7.36 -0.22 -9.88; Si 3.90 1.93 11.79; Co 5.83 -3.38 10.68; Si 5.75 -1.28 11.65; Co 7.53 -0.17 10.68; Si 7.85 -2.38 10.19; Si 3.89 -4.49 11.79; Si -9.28 0.88 -10.48; Si 9.46 -1.29 11.79"}, "run_times": ["relaxations with the learned potential PET-MAD, which propose the guest's sites, 3 runs (96 to 157 atoms): 139 to 404 s each on 16 vCPUs (AMD EPYC).", "r²SCAN relaxation, 10 runs (96 to 157 atoms): 70 to 1,010 s each on 8 vCPUs (AMD EPYC, Intel Xeon).", "r²SCAN single point, with a search for lower electronic states, in the DFT code, 4 runs (96 atoms): 340 to 1,983 s each on 8 vCPUs (AMD EPYC, Intel Xeon).", "PBEsol stresses of the perfect crystal, for its lattice, in the DFT code (3 atoms): 6 s on 16 vCPUs (AMD EPYC).", "PBEsol single point, with a search for lower electronic states, in the DFT code, 2 runs (96 atoms): 176 to 219 s each on 8 vCPUs (AMD EPYC, Intel Xeon).", "RPBE stresses of the perfect crystal, for its lattice, in the DFT code (3 atoms): 6 s on 16 vCPUs (AMD EPYC).", "RPBE single point, with a search for lower electronic states, in the DFT code, 2 runs (96 atoms): 163 to 390 s each on 8 vCPUs (AMD EPYC, Intel Xeon).", "r²SCAN single point, with a search for lower electronic states, in the DFT code, 5 runs (157 atoms): 815 to 1,864 s each on 16 vCPUs (AMD EPYC, Intel Xeon).", "PBEsol single point, with a search for lower electronic states, in the DFT code, 2 runs (157 atoms): 330 to 888 s each on 16 vCPUs (AMD EPYC, Intel Xeon).", "PBEsol single point, with a search for lower electronic states, in the DFT code (157 atoms): 26 s on one H200.", "RPBE single point, with a search for lower electronic states, in the DFT code, 2 runs (157 atoms): 705 to 1,054 s each on 16 vCPUs (Intel Xeon).", "RPBE single point, with a search for lower electronic states, in the DFT code (157 atoms): 28 s on one H200.", "r²SCAN relaxation (157 atoms): 15 s on one H200.", "r²SCAN relaxation, 7 runs (157 atoms): 530 to 1,145 s each on 16 vCPUs (AMD EPYC, Intel Xeon, Intel Xeon Platinum 8488C).", "r²SCAN relaxation, 5 runs (157 to 324 atoms): 18 to 25 s each on one H100.", "r²SCAN single point, with a search for lower electronic states, in the DFT code, 4 runs (157 to 324 atoms): 78 to 88 s each on one H100.", "PBEsol single point, with a search for lower electronic states, in the DFT code, 2 runs (157 atoms): 31 to 40 s each on one H100.", "RPBE single point, with a search for lower electronic states, in the DFT code, 2 runs (157 atoms): 30 to 32 s each on one H100."]}